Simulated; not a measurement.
{"formula": "Ca2RhAg", "space_group": "Fm-3m", "property": "relaxed structure and formation energy", "method": {"name": "r²SCAN", "program": "dft", "known_error": "On alloys and other crystals with few anions or none in our tests, it missed measured formation enthalpies by 0.05 eV per atom and volumes by 1.5% on average. Its competing phases and elements may have used any of our builds. Put on one zero, their energies agreed within 0.13 meV per atom in nine of ten, but about one magnetic run in fifty ended in another state."}, "notes": ["A learned potential took the relaxation's first steps, and DFT finished it. No distortion of lower symmetry was looked for, except any that an order of spins or orbitals brings, so the crystal may be unstable against one.", "The hull is built from a list of measured and predicted phases of these elements, in the same method. Most of those were relaxed by a learned potential and then loosely by DFT, which in a few left the potential's cell as it was.", "In our tests the cohesive energies of 22 transition metals missed by 0.4 eV per atom on average, and a compound carries its elements' errors in proportion.", "The states at the Fermi level are averaged over about 0.1 eV.", "The formation energy is relative to fcc Ca, fcc Rh and fcc Ag.", "The relaxed crystal is itself among the listed phases, one from the Materials Project."], "values": {"formation_energy_eV_per_atom": -0.301, "energy_above_hull_meV_per_atom": 54, "cohesive_energy_eV_per_atom": 3.42, "band_gap_eV": 0.0, "states_at_fermi_level_per_eV_per_atom": 0.31, "unenhanced_sommerfeld_coefficient_mJ_per_K2_per_mol_of_atoms": 0.72, "density_g_per_cm3": 5.51, "volume_Å3_per_atom": 21.92, "magnetic_order": "none", "dimensions_of_bonding": 3, "is_polar": false, "nearest_neighbours_Å": {"Ca–Ag": 3.05, "Ca–Rh": 3.05}, "neighbours": {"Ca": "4 Rh at 3.05 Å, 4 Ag at 3.05 Å and 6 Ca at 3.53 Å", "Rh": "8 Ca at 3.05 Å and 6 Ag at 3.53 Å", "Ag": "8 Ca at 3.05 Å and 6 Rh at 3.53 Å"}, "lowest_mixture_of_other_formulas": [{"formula": "CaAg", "space_group": "Pnma", "share_of_atoms": 0.417, "formation_energy_eV_per_atom": -0.308, "structure_is_by_analogy": true}, {"formula": "Ca5Rh2Ag", "space_group": "I4/mcm", "share_of_atoms": 0.333, "formation_energy_eV_per_atom": -0.346, "structure_is_by_analogy": true}, {"formula": "CaRh2", "space_group": "P6_3/mmc", "share_of_atoms": 0.25, "formation_energy_eV_per_atom": -0.448, "structure_is_by_analogy": true}], "energy_above_that_mixture_meV_per_atom": 54}, "structure": {"cell": {"a": 7.052}, "sites": [["Ca", "8c", 0.25, 0.25, 0.25], ["Rh", "4a", 0, 0, 0], ["Ag", "4b", 0.5, 0.5, 0.5]], "relaxed_in": "r²SCAN", "before_relaxation": {"source": "a calculated one from the Alexandria database", "space_group": "Fm-3m", "cell": {"a": 7.105}, "sites": [["Ca", "8c", 0.25, 0.25, 0.25], ["Rh", "4a", 0, 0, 0], ["Ag", "4b", 0.5, 0.5, 0.5]]}}, "notes_on_the_results": {"notes": ["Another structure of this formula, one from Alexandria in space group P4/mmm, lies 30 meV per atom below the crystal. That structure has a formation energy of −0.331 eV per atom and 22.1 Å³ per atom, and is listed with 4 atoms in its primitive cell. On its own mesh of k-points, that structure's gap is zero in r²SCAN.", "The CaAg in the mixture lies 2 meV per atom below a measured form, which is in space group Cmcm (COD 1509163).", "No lower state came from starting with parallel or opposed spins."]}, "run_times": {"relaxation_and_ground_state": ["The learned potential PET-MAD, first guess at the structure, which DFT may not use (4 atoms): 10 s on 4 vCPUs (AMD EPYC).", "r²SCAN single point, 9 runs: from 6 s (4 atoms, 7×7×7 k-mesh, light settings) to 21 s (8 atoms, 256 k-points, spin-polarised, light settings) on 4 vCPUs (Intel Xeon), summing to 93 s.", "r²SCAN relaxation, 2 runs (4 atoms, 4 steps): 10 s (432 k-points) and 14 s (13×13×13 k-mesh) on 4 vCPUs (Intel Xeon).", "r²SCAN single point with band energies (4 atoms, 8×8×8 k-mesh, bands at 96 k-points): 7 s on 4 vCPUs (AMD EPYC).", "Together these used 8.9 vCPU-minutes."]}}